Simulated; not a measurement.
{"layers_of": "OH", "formula": "HO", "series": "Only the coverage changes.", "face": "hexagonal MoSi₂(10-11)", "about": "Part of a network of reactions for the thermal atomic layer deposition of MoSi2 on itself. The slab was cut from the crystal at rev-vdW-DF2's lattice (a = 4.612, c = 6.600 Å), and is 6.8 Å thick, with its lowest 45% of atoms held and Si outermost. In rev-vdW-DF2 it had the lowest surface energy, by only 0.7%, of 24 endings of 6 low-index faces that aren't polar, each in its smallest cell, at chemical potentials midway between those of the film's equilibria with its two neighbouring solids. In rev-vdW-DF2's tests of this slab with Cl, CO and an adatom, a finer k-mesh than the energies' moved an energy of adsorption by up to 0.02 eV (1.5%), a wider cell (where the site was the same) by 0.02 eV (1.3%), and more held layers by 0.03 eV (2.0%), where the percentages are of those energies' mean size. The solid MoSi2 of a cycle's reactions is the usual form, against which this one's static energy is +0.028 eV an atom in rev-vdW-DF2. The film is taken to be this form of the crystal, though it may grow in another, or be amorphous.", "method": "Plane-wave PAW DFT in our DFT code. rev-vdW-DF2 made the structures and vibrations, from starts that learned potentials proposed, and r²SCAN+rVV10, optB88-vdW and RPBE are single points on those structures. optB88-vdW is close kin to rev-vdW-DF2, so their agreement shows little. RPBE has no dispersion, so it binds large fragments too weakly, to the slab and to each other. A star marks what is adsorbed. Energies are electronic, with no zero-point energy unless they say so. PET-MAD ran with D3 dispersion. The slab is Mo18Si42, with its lowest 27 atoms held, in a cell of 1.07 nm² by 22.5 Å, with a dipole correction. Its k-mesh is 2×2 shifted for structures and 3×3 for energies, which are extrapolated from a Gaussian smearing of 0.2 eV. Each energy had a search for lower electronic states. rev-vdW-DF2's also tested for a magnet, and the other methods have spin only where it found one. Each layer is the lowest that was found with every copy whole and touching the slab, and with no atom of the slab over about 1.8 Å from its site. It has to repeat with the cell, so an order that doesn't fit is missed. Copies may not come within bonding distance, of about 1.25 single bonds, except by metal, Si or B atoms, or as bare P. Nothing here tests a layer against breaking up, or against a compound of the film.", "known_errors": ["Against 9 binding energies of H, O and small molecules on Ru, Rh and Ir, derived from measurements, the mean absolute error was 0.33 eV (29% of the mean size) in rev-vdW-DF2, 0.49 (43%) in r²SCAN+rVV10, 0.33 (29%) in optB88-vdW and 0.29 (25%) in RPBE. In rev-vdW-DF2, all of them were too strong. RPBE's error is mostly that of NH₃ and two alkanes, which it binds too weakly or not at all. In rev-vdW-DF2, 7 differences between them of over 0.2 eV (0.61 on average) were 25% off, and 100% had the right sign. So rev-vdW-DF2 missed our pass mark (0.2 eV and 25%, with differences under 50% off and 85% right in sign). Trends between faces are barely tested. No measured case had a halogen, a precursor or a large ligand, or was on Mo or a compound.", "Against the 7 densest layers seen in vacuum on Ru and Rh, the mean absolute error was 0.10 of a layer (17% of the mean size) in rev-vdW-DF2, 0.14 (23%) in r²SCAN+rVV10, 0.10 (17%) in optB88-vdW and 0.08 (14%) in RPBE. Ours end where one more molecule binds by under 30 kT, partly at assumed temperatures, and Cl's and Br's were 56% and 31% too dense in rev-vdW-DF2, though slow sticking may limit the measured ones. Against 2 measured falls of binding with coverage on Ru, the mean absolute error was 0.18 eV (41% of the mean size) in rev-vdW-DF2, 0.15 (34%) in r²SCAN+rVV10, 0.18 (40%) in optB88-vdW and 0.07 (16%) in RPBE. So rev-vdW-DF2 met our pass mark (20% in the layers, and 0.2 eV and 50% in the falls). No measured case was of a large ligand, or on Mo or a compound.", "For 42 random fragments and faces, a search twice as long from another seed differed by 0.010 eV a copy on average over 216 counts (4% of their mean change with coverage), and 0.24 at worst, where no atom of the slab had moved by over 0.8 Å. Where one had, it was 0.037 eV a copy on average over 69 counts (11% of their mean change with coverage), and 0.23 at worst.", "In 54 random cases with no spin in the narrower cells, VASP's r²SCAN+rVV10 gave the changes in a copy's mean energy with coverage within 0.011 eV of this program's on average (2.4% of their mean size), and 0.05 eV at worst."], "search": "At each count the learned potential PET-MAD began 64 to 144 relaxations, of ordered and random arrangements and of changes to the lowest. Another learned potential also ranked the lowest, with short anneals. DFT relaxed up to 5 of each count, and a lower one may exist.", "reaction": "H2O(g) → OH* + 0.5 H2(g)", "how_to_read": "A further copy's energy is the mean for those added since the row before. Structures have z from the clean slab's highest atom. Distances between copies leave out H. Only the last listed copy vibrates, with everything else still, and it needn't be a typical one.", "clean_face_in_rev-vdW-DF2": {"sides_Å": [[10.36, 0.0], [-1.12, 10.3]], "repeats_of_its_smallest_cell": 3, "work_function_eV": 5.07, "highest_atoms_Å": "Si 7.35 4.27 -2.24; Si 4.27 0.84 -2.24; Si 0.07 7.71 -2.24; Mo 5.42 5.99 -2.35; Mo 2.34 2.56 -2.35; Mo 8.50 9.43 -2.35; Mo 9.78 3.63 -1.65; Mo 6.70 0.19 -1.65; Mo 2.50 7.06 -1.65; Mo 5.26 3.06 -1.21; Mo 1.06 9.92 -1.21; Mo 8.34 6.49 -1.21; Si 0.32 1.28 -1.00; Si 6.47 8.15 -1.00; Si 3.40 4.71 -1.00; Si 7.66 2.41 -0.60; Si 3.46 9.27 -0.60; Si 0.38 5.84 -0.60; Si 1.50 3.45 0.00; Si 8.78 0.02 0.00; Si 4.57 6.89 0.00; Si 6.31 5.17 0.00; Si 3.23 1.74 0.00; Si 9.38 8.61 0.00"}, "layers": [{"copies": 1, "per_nm²": 0.9, "each_further_copy_eV": {"rev-vdW-DF2": -1.15, "r²SCAN+rVV10": -1.33, "optB88-vdW": -1.22, "RPBE": -0.69, "range": "0.64 eV, 58% of their mean size (0.18 eV without RPBE)", "signs": "agree"}, "in_rev-vdW-DF2": {"copies_by_their_bonds": {"O to 1 Mo and 1 Si": 1}, "bonds_to_the_slab_Å": {"O–Mo": "2.31", "O–Si": "1.75"}, "mean_bader_charge_e": -0.8, "work_function_eV": 4.83, "largest_move_of_a_slab_atom_Å": 0.54, "the_last_copy's_wavenumbers_cm-1": "204 264 486 530 894 3515", "structure_Å": "O 4.29 2.13 0.67; H 4.87 1.38 0.94"}}, {"copies": 4, "per_nm²": 3.7, "mean_of_all_copies_eV": {"rev-vdW-DF2": -1.12, "r²SCAN+rVV10": -1.26, "optB88-vdW": -1.2, "RPBE": -0.72}, "in_rev-vdW-DF2": {"copies_by_their_bonds": {"O to 1 Mo and 1 Si": 2, "O to 1 Si": 2}, "bonds_to_the_slab_Å": {"O–Mo": "2.27 to 2.32", "O–Si": "1.67 to 1.74"}, "to_the_nearest_other_copy_Å": "2.55 to 2.73", "mean_bader_charge_e": -0.8, "work_function_eV": 4.63, "largest_move_of_a_slab_atom_Å": 0.88, "the_last_copy_is_bonded": "O to 1 Si", "the_last_copy's_wavenumbers_cm-1": "135 237 422 551 883 3592", "structure_Å": "O 0.01 8.97 0.57; H 0.47 8.90 1.43; O 4.28 2.11 0.67; H 4.75 1.29 1.00; O 8.73 7.84 2.16; H 8.14 7.09 2.35; O 3.80 9.80 1.11; H 4.69 9.50 1.39"}}, {"copies": 6, "per_nm²": 5.6, "mean_of_all_copies_eV": {"rev-vdW-DF2": -1.05, "r²SCAN+rVV10": -1.21, "optB88-vdW": -1.11, "RPBE": -0.62}, "in_rev-vdW-DF2": {"copies_by_their_bonds": {"O to 1 Mo and 1 Si": 3, "O to 1 Si": 2, "O to 2 Si": 1}, "bonds_to_the_slab_Å": {"O–Mo": "2.33 to 2.36", "O–Si": "1.71 to 1.90"}, "to_the_nearest_other_copy_Å": "2.60 to 3.83", "mean_bader_charge_e": -0.81, "work_function_eV": 4.08, "largest_move_of_a_slab_atom_Å": 0.52, "the_last_copy_is_bonded": "O to 2 Si", "the_last_copy's_wavenumbers_cm-1": "195 283 429 649 846 3580", "structure_Å": "O 0.08 8.92 0.69; H 0.55 8.10 0.99; O 4.29 2.09 0.70; H 4.88 1.32 0.88; O 7.42 5.47 0.71; H 7.91 4.65 1.01; O 8.00 2.90 1.16; H 8.91 2.63 1.41; O 0.70 6.34 1.12; H 1.58 6.03 1.42; O 4.92 5.94 1.24; H 5.50 6.39 1.90"}}, {"copies": 8, "per_nm²": 7.5, "mean_of_all_copies_eV": {"rev-vdW-DF2": -1.05, "r²SCAN+rVV10": -1.18, "optB88-vdW": -1.13, "RPBE": -0.67}, "in_rev-vdW-DF2": {"copies_by_their_bonds": {"O to 1 Si": 5, "O to 1 Mo and 1 Si": 2, "O to 2 Si": 1}, "bonds_to_the_slab_Å": {"O–Mo": "2.35 to 2.36", "O–Si": "1.66 to 1.92"}, "to_the_nearest_other_copy_Å": "2.59 to 2.95", "mean_bader_charge_e": -0.81, "work_function_eV": 4.12, "largest_move_of_a_slab_atom_Å": 1.12, "the_last_copy_is_bonded": "O to 1 Si", "the_last_copy's_wavenumbers_cm-1": "123 176 322 559 848 3641", "structure_Å": "O 0.08 8.81 0.62; H 0.63 8.84 1.43; O 4.29 2.11 0.70; H 4.77 1.34 1.08; O 4.46 6.93 1.52; H 5.15 6.30 1.86; O 7.98 9.37 1.23; H 7.29 9.17 1.90; O 9.09 7.28 2.29; H 8.69 6.40 2.38; O 6.42 5.16 1.71; H 6.25 4.29 2.12; O 3.54 9.68 1.25; H 4.02 8.98 1.75; O 7.87 2.62 1.33; H 8.81 2.61 1.61"}}, {"copies": 10, "per_nm²": 9.4, "mean_of_all_copies_eV": {"rev-vdW-DF2": -1.06, "r²SCAN+rVV10": -1.2, "optB88-vdW": -1.13, "RPBE": -0.65}, "in_rev-vdW-DF2": {"copies_by_their_bonds": {"O to 1 Si": 7, "O to 1 Mo and 1 Si": 3}, "bonds_to_the_slab_Å": {"O–Mo": "2.27 to 2.40", "O–Si": "1.67 to 1.74"}, "to_the_nearest_other_copy_Å": "2.58 to 2.79", "mean_bader_charge_e": -0.79, "work_function_eV": 4.46, "largest_move_of_a_slab_atom_Å": 0.61, "the_last_copy_is_bonded": "O to 1 Si", "the_last_copy's_wavenumbers_cm-1": "140 258 411 569 954 3527", "structure_Å": "O 0.12 8.95 0.60; H 0.68 8.33 1.11; O 7.41 5.50 0.65; H 7.95 4.80 1.10; O 4.26 2.08 0.71; H 4.73 1.27 1.05; O 4.31 7.05 1.59; H 4.61 6.20 2.01; O 7.43 10.51 1.58; H 7.73 9.68 2.03; O 8.38 8.07 1.79; H 7.79 7.29 1.85; O 5.26 4.62 1.77; H 4.70 3.81 1.81; O 3.60 9.78 1.18; H 4.14 9.17 1.72; O 0.66 6.28 1.20; H 1.57 6.07 1.48; O 7.87 2.88 1.18; H 8.28 2.19 1.74"}}, {"copies": 12, "per_nm²": 11.2, "mean_of_all_copies_eV": {"rev-vdW-DF2": -1.06, "r²SCAN+rVV10": -1.17, "optB88-vdW": -1.14, "RPBE": -0.63}, "in_rev-vdW-DF2": {"copies_by_their_bonds": {"O to 1 Si": 7, "O to 1 Mo and 1 Si": 3, "O to 2 Si": 2}, "bonds_to_the_slab_Å": {"O–Mo": "2.31 to 2.48", "O–Si": "1.68 to 1.92"}, "to_the_nearest_other_copy_Å": "2.60 to 2.87", "mean_bader_charge_e": -0.81, "work_function_eV": 4.24, "largest_move_of_a_slab_atom_Å": 1.41, "the_last_copy_is_bonded": "O to 1 Si", "the_last_copy's_wavenumbers_cm-1": "211 235 527 601 933 3558", "structure_Å": "O 2.33 0.78 2.23; H 1.61 0.12 2.33; O 0.62 6.03 1.41; H 0.76 5.15 1.82; O 9.51 8.65 1.69; H 9.61 7.77 2.11; O 3.41 7.19 1.92; H 2.49 6.83 1.91; O 3.38 9.75 1.18; H 3.21 8.89 1.69; O 7.16 9.88 1.49; H 7.96 9.40 1.86; O 7.35 5.61 0.59; H 7.90 4.80 0.80; O 4.12 1.97 0.70; H 4.86 1.96 1.37; O 1.17 3.22 1.48; H 1.63 2.46 1.92; O 5.62 7.91 0.60; H 5.85 8.67 1.21; O 8.57 3.24 0.33; H 9.20 2.87 0.98; O 6.69 1.96 1.71; H 7.05 1.13 2.10"}}, {"copies": 14, "per_nm²": 13.1, "mean_of_all_copies_eV": {"rev-vdW-DF2": -1.04, "r²SCAN+rVV10": -1.16, "optB88-vdW": -1.11, "RPBE": -0.58}, "in_rev-vdW-DF2": {"copies_by_their_bonds": {"O to 1 Si": 8, "O to 1 Mo and 1 Si": 4, "O to 2 Si": 2}, "bonds_to_the_slab_Å": {"O–Mo": "2.29 to 2.35", "O–Si": "1.67 to 1.99"}, "to_the_nearest_other_copy_Å": "2.44 to 2.73", "mean_bader_charge_e": -0.8, "work_function_eV": 4.29, "largest_move_of_a_slab_atom_Å": 0.93, "the_last_copy_is_bonded": "O to 1 Si", "the_last_copy's_wavenumbers_cm-1": "234 243 639 803 1053 3212", "structure_Å": "O 0.54 6.20 1.30; H 0.52 5.35 1.80; O 3.79 9.74 1.17; H 3.20 9.27 1.79; O 4.78 5.46 1.25; H 4.24 4.69 1.52; O 0.10 8.99 0.65; H 0.66 8.36 1.15; O 5.37 7.78 0.75; H 5.13 8.67 1.14; O 1.02 3.51 1.53; H 1.39 2.70 1.97; O 2.21 1.18 1.80; H 1.57 0.44 1.80; O 8.38 8.01 1.78; H 7.81 7.21 1.81; O 4.23 2.25 0.61; H 4.92 1.87 1.24; O 7.40 5.52 0.66; H 7.98 4.71 0.80; O 6.67 2.02 1.64; H 7.13 1.26 2.06; O 8.61 3.23 0.29; H 9.25 2.86 0.95; O 7.49 10.42 1.63; H 7.73 9.54 2.03; O 3.00 7.19 1.97; H 2.07 6.86 1.87"}}, {"copies": 16, "per_nm²": 15.0, "mean_of_all_copies_eV": {"rev-vdW-DF2": -1.0, "r²SCAN+rVV10": -1.12, "optB88-vdW": -1.08, "RPBE": -0.52}, "in_rev-vdW-DF2": {"copies_by_their_bonds": {"O to 1 Si": 9, "O to 1 Mo and 1 Si": 4, "O to 2 Si": 3}, "bonds_to_the_slab_Å": {"O–Mo": "2.26 to 2.39", "O–Si": "1.69 to 1.94"}, "to_the_nearest_other_copy_Å": "2.44 to 2.72", "mean_bader_charge_e": -0.81, "work_function_eV": 3.96, "largest_move_of_a_slab_atom_Å": 0.95, "the_last_copy_is_bonded": "O to 1 Si", "the_last_copy's_wavenumbers_cm-1": "241 326 562 741 1048 3336", "structure_Å": "O 0.53 6.16 1.35; H -0.25 6.56 1.79; O 3.66 9.75 1.23; H 3.28 9.00 1.76; O 4.64 5.45 1.20; H 3.91 4.75 1.37; O 0.21 8.98 0.58; H 0.28 9.63 1.32; O 5.37 7.72 0.67; H 5.48 8.55 1.22; O 0.19 2.90 1.77; H 0.70 2.76 2.60; O 2.34 0.84 1.96; H 3.13 0.40 2.34; O 8.62 7.87 1.80; H 7.96 7.14 1.75; O 4.23 2.20 0.57; H 4.91 1.88 1.23; O 7.33 5.52 0.68; H 7.88 4.70 0.75; O 6.68 1.94 1.68; H 6.88 1.04 2.00; O 8.49 3.20 0.28; H 9.03 3.08 1.10; O 6.78 9.76 1.61; H 7.45 9.22 2.10; O 3.00 7.28 1.96; H 2.02 7.15 1.82; O 9.83 0.86 0.54; H 9.99 1.57 1.26; O 2.33 4.28 1.44; H 1.79 5.03 1.80"}}, {"copies": 18, "per_nm²": 16.9, "mean_of_all_copies_eV": {"rev-vdW-DF2": -0.92, "r²SCAN+rVV10": -1.04, "optB88-vdW": -1.01, "RPBE": -0.43}, "in_rev-vdW-DF2": {"copies_by_their_bonds": {"O to 1 Si": 10, "O to 1 Mo and 1 Si": 5, "O to 2 Si": 2, "O to 1 Mo and 2 Si": 1}, "bonds_to_the_slab_Å": {"O–Mo": "2.25 to 2.49", "O–Si": "1.63 to 2.06"}, "to_the_nearest_other_copy_Å": "2.54 to 2.73", "mean_bader_charge_e": -0.81, "work_function_eV": 3.55, "largest_move_of_a_slab_atom_Å": 1.54, "the_last_copy_is_bonded": "O to 1 Si", "the_last_copy's_wavenumbers_cm-1": "217 252 311 515 889 3647", "structure_Å": "O 3.20 7.37 0.62; H 2.29 7.10 1.06; O 2.67 4.42 0.65; H 2.65 5.01 1.46; O -0.02 9.05 0.83; H 0.69 9.13 1.53; O 0.50 3.35 1.54; H 0.98 2.65 2.06; O 8.75 7.43 2.23; H 8.06 6.74 2.10; O 3.56 5.91 2.66; H 4.05 5.15 3.06; O 7.45 5.43 0.73; H 8.04 4.62 0.70; O 8.64 3.16 0.25; H 9.34 2.93 0.94; O 2.52 9.46 1.95; H 3.15 9.03 2.57; O -0.46 0.94 0.56; H 0.23 0.39 1.02; O 5.23 7.89 2.33; H 5.89 8.50 1.88; O 7.18 9.47 1.47; H 7.83 8.84 1.89; O 2.18 1.41 1.79; H 2.69 0.72 2.27; O 4.51 9.83 0.30; H 4.67 10.52 1.00; O 4.36 2.08 0.59; H 4.41 2.68 1.37; O 5.58 4.04 2.17; H 6.15 3.24 2.31; O 6.93 1.71 1.65; H 7.57 1.08 2.04; O 0.83 6.79 1.60; H 0.71 6.44 2.50"}}, {"copies": 19, "per_nm²": 17.8, "mean_of_all_copies_eV": {"rev-vdW-DF2": -0.72, "r²SCAN+rVV10": -0.84, "optB88-vdW": -0.8, "RPBE": -0.2}, "in_rev-vdW-DF2": {"copies_by_their_bonds": {"O to 1 Si": 10, "O to 1 Mo and 1 Si": 6, "O to 2 Si": 3}, "bonds_to_the_slab_Å": {"O–Mo": "2.22 to 2.38", "O–Si": "1.68 to 1.90"}, "to_the_nearest_other_copy_Å": "2.31 to 2.61", "mean_bader_charge_e": -0.8, "work_function_eV": 3.46, "largest_move_of_a_slab_atom_Å": 1.46, "the_last_copy_is_bonded": "O to 1 Mo and 1 Si", "the_last_copy's_wavenumbers_cm-1": "376 452 508 736 894 3301", "structure_Å": "O 2.63 0.48 0.79; H 3.42 -0.10 1.22; O 9.14 7.45 2.20; H 8.79 8.13 2.81; O 3.51 9.53 1.20; H 3.80 8.77 1.75; O 9.97 0.90 0.67; H 10.30 1.61 1.30; O 8.96 4.55 1.84; H 9.12 5.17 2.58; O 2.47 4.59 0.29; H 2.27 5.60 0.59; O 4.68 7.20 1.68; H 4.77 6.27 2.06; O 4.96 1.74 0.45; H 5.44 2.06 1.25; O 7.10 5.64 0.54; H 7.62 5.28 1.31; O 7.80 9.97 2.72; H 6.95 9.98 3.18; O 6.74 8.27 0.88; H 5.98 7.89 1.44; O 3.36 2.69 1.97; H 2.46 2.90 2.30; O 0.82 2.92 1.62; H 0.11 3.50 1.99; O 7.42 0.27 0.56; H 7.37 1.17 1.03; O 5.12 4.67 1.76; H 4.39 3.99 1.91; O 7.46 2.64 1.13; H 8.09 3.21 1.64; O 0.43 8.59 0.53; H 0.49 9.33 1.18; O 0.61 5.83 1.40; H 0.21 6.51 1.98; O 2.56 6.89 0.34; H 1.92 7.56 0.70"}}], "denser_layers": "The search stopped once further copies bound over 3.5 eV more weakly than a lone one on PET-MAD. Beyond 18 in the cell further copies bind over 3.5 eV more weakly than a lone one in rev-vdW-DF2, so those rows are forced packings. A real layer may saturate well before that, or take up more by rebuilding the face further.", "unevenness": "In rev-vdW-DF2 these counts lie above patches of a thinner and a denser layer: 6 (0.21 eV a cell). Either the copies gather into islands, or the denser layer rebuilds the face, or the cell or the search missed a lower arrangement.", "lower_structures": ["In rev-vdW-DF2, with 18 in the cell, a start in which two copies came within bonding distance ended 0.81 eV a cell lower, so that layer is at best metastable."], "doubts": ["Some of these results are doubtful; see the notes after them."], "notes_on_the_results": {"doubts": ["With 4, 8, 12, 14, 16, 18, 19 in the cell, atoms of the slab move by up to 1.5 Å, which the listed structures don't show. So those energies include a lifting of atoms or a rebuilding of the face, which wasn't searched for itself. They can lie several eV a cell above the lowest, so no further copy's energy is listed between such a row and the next."]}, "run_times": ["a search for a fragment's layers with the learned potential PET-MAD (100 atoms): 6,666 s on 16 vCPUs (Intel Xeon).", "anneals by molecular dynamics, and relaxations with a learned potential, and not DFT, 10 runs (62 to 98 atoms): 55 to 140 s each on one shared H100.", "relaxations with a learned potential, and not DFT, 10 runs (62 to 98 atoms): 1 to 4 s each on one shared H100.", "rev-vdW-DF2 relaxation of a slab in our DFT code, 43 runs (60 to 98 atoms): 35 to 302 s each on 16 vCPUs (AMD EPYC, Intel Xeon).", "rev-vdW-DF2 single point on a slab in our DFT code, with a search for lower electronic states, 12 runs (60 to 98 atoms): 17 to 432 s each on 16 vCPUs (AMD EPYC, Intel Xeon).", "r²SCAN+rVV10 single point on a slab in our DFT code, with a search for lower electronic states, 11 runs (60 to 98 atoms): 60 to 156 s each on 16 vCPUs (AMD EPYC, Intel Xeon).", "optB88-vdW single point on a slab in our DFT code, with a search for lower electronic states, 11 runs (60 to 98 atoms): 23 to 101 s each on 16 vCPUs (AMD EPYC, Intel Xeon).", "RPBE single point on a slab in our DFT code, with a search for lower electronic states, 11 runs (60 to 98 atoms): 19 to 68 s each on 16 vCPUs (AMD EPYC, Intel Xeon).", "rev-vdW-DF2 force constants of an adsorbate by finite differences in our DFT code, 10 runs (62 to 98 atoms): 98 to 338 s each on 16 vCPUs (AMD EPYC, Intel Xeon)."]}